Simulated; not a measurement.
{"formula": "Co5RhIr6", "space_group": "Immm", "property": "altermagnetism and spin splitting", "method": {"name": "r²SCAN", "program": "dft", "known_error": "Its classing of a given order agreed with a second analysis for all 137 antiferromagnets in our tests, so it is as sure as the calculated order and structure."}, "notes": ["The values leave out spin–orbit coupling.", "The remaining notes are on the crystal's structure and ground state.", "r²SCAN puts the magnetic metals Cr, Fe and Co too low in energy beside many of their compounds, so one that has been made can seem unstable, most of all where that element is among its competing phases.", "A non-collinear magnetic order, of which none was calculated, may be lower.", "r²SCAN can give a metal moments that are too large, or that the real one lacks, and can choose the wrong order."], "structure": {"cell": {"a": 3.786, "b": 7.203, "c": 11.374}, "sites": [["Co", "2a", 0, 0, 0], ["Co", "4i", 0, 0, 0.3339], ["Co", "4j", 0.5, 0, 0.1699], ["Rh", "2d", 0.5, 0, 0.5], ["Ir", "4h", 0, 0.2587, 0.5], ["Ir", "8l", 0, 0.246, 0.1678]], "relaxed_in": "r²SCAN", "starting_structure": "a calculated one from the Alexandria database"}, "values": {"is_altermagnet": false, "largest_spin_moment_within_a_sphere_μB": 2.14}, "ground_state": {"method": "r²SCAN", "program": "dft", "energy_above_hull_meV_per_atom": 70, "magnetic_order": "antiferromagnetic"}, "notes_on_the_results": {"notes": ["In the calculated order, spins are parallel out to 2.71 Å, and opposed in all of the Co2–Co3 pairs at 3.60 Å and in none of the Co2–Co2 pairs at 3.78 Å. An element's sites are numbered as they come in the structure. The real crystal's pattern can be another.", "It isn't an altermagnet, since a translation takes one spin's atoms to the other's, which makes the two spins' bands the same at every k-point. None of the orders that were searched is one."]}}